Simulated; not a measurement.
{"formula": "Ti2CrGa", "space_group": "P4/mmm", "property": "plasma frequency and Fermi velocity", "method": {"name": "r²SCAN", "program": "The DFT code and BoltzTraP2 26.3.1", "known_error": "In our tests on 28 metals, its plasma frequencies missed the measured ones by 13% in the median and were mostly too high, most of all in the magnets Fe and FeSn, at 1.7 and 2.6 times the measured."}, "notes": ["BoltzTraP2 interpolated the bands from 180 irreducible k-points. The sums over the Fermi surface are at 300 K, without spin–orbit coupling. The plasma frequency is Drude's, unscreened. All electrons are taken to have one mean free path λ, which isn't calculated. Correlations that make electrons heavier are left out.", "These are the figures of the magnetic order that is given, and can change much with that order.", "The remaining notes are on the crystal's structure and ground state.", "r²SCAN puts the magnetic metals Cr, Fe and Co too low in energy beside many of their compounds, so one that has been made can seem unstable, most of all where that element is among its competing phases.", "r²SCAN can give a metal moments that are too large, or that the real one lacks, and can choose the wrong order."], "values": {"plasma_frequency_eV": 3.01, "rms_fermi_velocity_1e5_m_per_s": 3.69, "resistivity_times_mean_free_path_1e-16_ohm_m2": 20.6, "lowest_plasma_frequency_eV": 1.04, "highest_plasma_frequency_eV": 3.61, "resistivity_times_mean_free_path_along_best_axis_1e-16_ohm_m2": 14.3, "resistivity_times_mean_free_path_along_worst_axis_1e-16_ohm_m2": 169}, "structure": {"cell": {"a": 3.145, "c": 5.992}, "sites": [["Ti", "2g", 0, 0, 0.2323], ["Cr", "1c", 0.5, 0.5, 0], ["Ga", "1d", 0.5, 0.5, 0.5]], "relaxed_in": "r²SCAN", "starting_structure": "a calculated one from the Alexandria database"}, "ground_state": {"method": "r²SCAN", "program": "dft", "energy_above_hull_meV_per_atom": 66, "magnetic_order": "antiferromagnetic"}, "notes_on_the_results": {"notes": ["The plasma frequency is 3.61 eV in the ab plane and 1.04 along c, with a root mean square of 3.01. On their own k-mesh, these sums have 0.38 states per eV and atom at the Fermi level.", "The resistivity times λ is 14.3 × 10⁻¹⁶ Ω m² in the ab plane and 169 along c, with a harmonic mean of 20.6."]}, "run_times": {"this_property": ["r²SCAN single point with band energies, 3 runs (8 atoms, 726 k-points, spin-polarised): from 8 s (bands at 180 k-points) to 18 s (bands at 320 k-points) on 16 vCPUs (AMD EPYC), summing to 36 s.", "BoltzTraP2, band interpolation and Boltzmann transport, 2 runs (8 atoms, 12 bands): 6 s (84 irreducible k-points) and 7 s (180 irreducible k-points) on 4 vCPUs (Intel Xeon).", "Together these used 10 vCPU-minutes."]}}